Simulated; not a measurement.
{"formula": "Na2ScOsO6", "space_group": "C2/m", "property": "band gap", "method": {"name": "HSE06, without phonons or spin–orbit coupling", "program": "dft", "known_error": "We have no test on such magnets, and in our tests on 44 magnetic insulators of 3d metals HSE06 missed the measured gap by 0.7 eV on average."}, "notes": ["Whether the gap is direct is judged in the zone of the magnetic cell, which is twice as large as the crystal's primitive cell and folds its bands.", "In our tests on eight semiconductors of Ru or Ir, HSE06's gaps were 0.3 eV wider than measured on average, and r²SCAN's were the nearer in six.", "HSE06 with spin–orbit coupling isn't set up here for magnets.", "Spin–orbit coupling, which is left out, may change this gap.", "An atomic sphere holds only a third to three quarters of a 4d or 5d ion's spin.", "The remaining notes are on the crystal's structure and ground state.", "Without a U, r²SCAN can turn an insulating oxide or halide with moments into a metal.", "r²SCAN can give a metal moments that are too large, or that the real one lacks, and can choose the wrong order."], "caution": "Some of these results are doubtful; see the notes after them.", "structure": {"cell": {"a": 9.406, "b": 5.525, "c": 5.476, "beta": 125.14}, "sites": [["Na", "4i", 0.2486, 0, 0.7359], ["Sc", "2a", 0, 0, 0], ["Os", "2d", 0, 0.5, 0.5], ["O", "4i", 0.2646, 0, 0.1834], ["O", "8j", 0.0429, 0.2614, 0.3073]], "relaxed_in": "r²SCAN", "starting_structure": "a calculated one from the Open Quantum Materials Database"}, "values": {"band_gap_eV": 0.34, "gap_type": "indirect", "least_direct_gap_eV": 0.92, "band_gap_with_spin_orbit_eV": null, "sizes_of_the_largest_moments_within_atomic_spheres_μB": {"Os": 0.41}}, "ground_state": {"method": "r²SCAN", "program": "dft", "energy_above_hull_meV_per_atom": 1, "band_gap_eV": 0.0, "band_gap_with_spin_orbit_eV": 0.0, "magnetic_order": "antiferromagnetic"}, "notes_on_the_results": {"notes": ["HSE06 can hold up moments and open a false gap in a compound of a 4d or 5d metal that is really a metal, as many ruthenates and molybdates are.", "The remaining notes are on the crystal's structure and ground state.", "The crystal's relaxation began in space group I4/m with 10 atoms in the primitive cell, and didn't keep that symmetry.", "Spin–orbit coupling takes the ground state's largest spin moment from 0.23 to 0.16 μB."]}, "run_times": {"this_property": ["HSE06 single point with band energies, 4 runs (20 atoms, 75 k-points, spin-polarised): from 4.4 min (bands at 11 k-points) to 7.6 min (bands at 14 k-points) on 16 vCPUs (Intel Xeon), summing to 23 min.", "PBEsol+U single point, 6 runs (20 atoms, 12 k-points, spin-polarised): 6 to 15 s each on 4 vCPUs, summing to 54 s.", "PBEsol+U search for the lowest filling of the orbitals (20 atoms, 12 k-points, spin-polarised, light settings): 32 s on 4 vCPUs (AMD EPYC).", "Together these used 6.2 vCPU-hours."]}}